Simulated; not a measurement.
{"formula": "Y16Mg3Ni4Al", "space_group": "R3m", "property": "magnetic ground state among collinear orders", "method": {"name": "r²SCAN", "program": "dft", "known_error": "On metals with no moment on V to Ni or in an f shell in our tests, it told rightly whether a magnet has a net moment or is an antiferromagnet in 4 of 7, gave moments to 7 of 18 that have no magnetic order, and made weak magnets' moments several times too large. Its competing phases and elements may have used any of our builds. Put on one zero, their energies agreed within 0.13 meV per atom in nine of ten, but about one magnetic run in fifty ended in another state."}, "notes": ["The moments are spins alone, and a site's is that within a sphere whose radius is about 0.4 of its atom's shortest bond.", "A label such as Y4 counts that element's sites, in the structure's order."], "caution": "Some of these results are doubtful; see the notes after them.", "structure": {"cell": {"a": 9.671, "c": 23.462}, "sites": [["Y", "3a", 0, 0, 0], ["Y", "9b", 0.1229, 0.8771, 0.6587], ["Y", "9b", 0.1268, 0.8732, 0.4084], ["Y", "9b", 0.2033, 0.7967, 0.7942], ["Y", "9b", 0.2087, 0.7913, 0.9499], ["Y", "9b", 0.2091, 0.7909, 0.2], ["Mg", "9b", 0.2297, 0.7703, 0.5362], ["Ni", "3a", 0, 0, 0.203], ["Ni", "9b", 0.1444, 0.8556, 0.0598], ["Al", "3a", 0, 0, 0.7636]], "relaxed_in": "r²SCAN", "starting_structure": "a calculated one from the Materials Project"}, "values": {"magnetic_order": "ferromagnetic", "kind_of_order_is_decided_in_this_method": false, "net_moment_μB_per_formula_unit": 1.43, "magnetisation_T": 0.026, "site_moments_μB": {"Y4": 0.03, "Y5": 0.03, "Y6": 0.03}, "spin_polarisation_at_fermi_level_percent": -11}, "ground_state": {"method": "r²SCAN", "program": "dft", "energy_above_hull_meV_per_atom": 0}, "notes_on_the_results": {"notes": ["The polarisation is averaged over about 0.1 eV, and is negative since it favours the minority spin.", "The magnetic order is undecided, since a rougher run with opposed spins, which are slight within the atomic spheres, ended near or below parallel spins and wasn't followed up. The values are for the lowest of the other states. DFT often gives a metal weak moments that the real one lacks, so this one's may not be real.", "No state is clearly lower than this one, of those found from 12 collinear starts. One rougher run, whose opposed spins are slight within the atomic spheres, ended 0.7 meV per magnetic atom below parallel spins, and isn't counted among the other states. The atoms that count as magnetic here are 81% of the Y."]}}